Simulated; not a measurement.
{"material": "amorphous SiO₂/largely crystalline HfO₂ with an oxide layer of 75% Ti and 25% Tc", "family": "dipole layers between amorphous silica and largely crystalline hafnia", "design": {"dopant": "Tc", "codopant": "Ti", "share": 75}, "added_cations_1e14_per_cm2": {"Tc": 1.81, "Ti": 5.44}, "method": "Learned potentials made this structure. NEP89 quenched the two films, and PET-MAD relaxed them, and then, with every mass set to 25 u, melted the middle of the stack at 5000 K, held it at 3200 K for 4.5 ps, cooled it to 1400 K in 9 ps and then to 100 K, and relaxed it. r²SCAN at 500 eV (PAW, Γ point, dipole correction) then relaxed it for up to 12 steps, towards 0.12 eV/Å. Atoms tagged 0 stayed where the potentials put them, and those tagged 2 moved as one body. The undoped stacks' and crystalline oxides' values were calculated beforehand in the DFT code, with the same PAW files. A threshold shift is the vacuum step of a blank, which is the same stack with a layer of HfO₂, less this stack's. In trials with Tc alone, no chain of bonds joined the silica to the hafnia in 8 of 11 cells. The shift of such a cell is that of two separate faces with the oxide between them, and not of a bonded gate stack.", "check_against_measurements": "This method missed its check: for six elements, differences between mean shifts were 0.32 V off, where 0.25 was allowed and predicting no change gives 0.44. That supports a large change's direction, and not its size. The other quantities are unchecked. No measured shift was compared for Tc. Measured with Ti alone, in other stacks: about +0.25 V for 1 nm of its oxide (Maeng et al., Applied Physics Letters 96, 082905, 2010).", "limits": "There is no silicon channel, gate metal or fixed charge, and the layer was put at the interface by hand. The potentials have no explicit long-range electrostatics. PET-MAD's energies favour large dipoles more than r²SCAN's do, so it probably exaggerates differences between layers. The slab's free faces can set its gap. The melt's height is fixed by an assumed volume for each oxide, which the added thickness mostly repeats.", "note": "This is one small glass. Its step scatters from glass to glass by 0.6 to 1.2 V, depending on the layer, so only the mean of many is a prediction. A state's shares are as the DFT code divides it among the atoms, and another division would give other shares.", "zero_of_the_shifts": "The blank only adds HfO₂ to HfO₂, which should shift nothing, yet its vacuum step lies 0.26 ± 0.05 V from that of the stack with no layer, for an unknown cause. So the zero of these shifts is unsure by about that much, and those from the blank were mostly more negative than the measured ones.", "threshold_shift_of_all_cells_V": {"mean": -0.349, "standard_error": 0.079, "cells": 114, "mean_from_the_stack_with_no_layer": -0.101}, "r2SCAN": {"vacuum_step_hafnia_less_silica_eV": -0.286, "slab_gap_eV": 0.809, "highest_filled_state_shares": {"O": 0.95, "Si": 0.0, "Hf": 0.05, "Ti": 0.0, "Tc": 0.0}, "lowest_empty_state_shares": {"O": 0.47, "Si": 0.0, "Hf": 0.03, "Ti": 0.0, "Tc": 0.5}, "threshold_shift_V": -1.273, "largest_force_left_eV_per_angstrom": 0.104, "dopants": {"Tc": {"effective_coordination_number": 4.15, "oxygen_bond_angstrom": 1.747, "share_of_its_oxygens_on_Si": 0.0, "share_of_its_oxygens_on_Hf": 0.67}, "Ti": {"effective_coordination_number": 4.11, "oxygen_bond_angstrom": 1.847, "share_of_its_oxygens_on_Si": 0.23, "share_of_its_oxygens_on_Hf": 0.73}}, "Si_O_Si_bridges": 45, "oxygens_on_one_Si": 6, "O_O_bonds": 0}, "structure_from_the_learned_potentials": {"cell_angstrom": [10.5, 10.5, 30.0], "elements": "O O Si O O O O Si Si O O Si O O O Si O O Si Si Si O O Si O O O Si O O Si Si O O O O O Si Si O O O Si Si O O Si O O Si O O O O O O O O O Si O Si Si O O O O Si Si O O Si O Hf O Hf O Hf Hf O O Hf Hf O O O O Hf O O O O O O O Hf O Hf O Hf O Hf O O Hf O O Hf O O O Hf O Hf O O O O O Hf O O O Hf O O O O Hf Hf O Hf Hf Hf O O O Hf O O O O O Hf O O O O O Ti O O O Ti O O Ti O Ti O O Tc Tc O O O O Ti Ti O O", "tags": "011101000101001110010010000011001100010010101110111010100001101011110111112211121121222211222112111112122111222222221111121112121221121222211222111111111111111111111111111", "positions_angstrom": [[2.293, 9.936, 7.294], [7.742, 0.531, 10.115], [3.691, 1.224, 11.006], [2.872, 4.641, 11.186], [10.026, 10.475, 7.499], [7.387, 7.634, 10.205], [7.614, 9.796, 6.19], [3.198, 8.731, 6.699], [0.568, 2.601, 8.767], [2.305, 4.57, 13.82], [9.346, 1.275, 5.402], [8.735, 0.369, 11.378], [1.461, 1.271, 8.775], [9.196, 4.045, 5.534], [6.461, 5.116, 10.705], [6.243, 6.49, 9.876], [7.081, 5.204, 13.309], [6.15, 9.936, 8.346], [1.002, 10.329, 8.193], [7.128, 4.314, 11.966], [3.392, 6.002, 7.576], [3.493, 7.612, 7.852], [3.686, 5.659, 16.004], [0.441, 7.893, 5.899], [5.853, 1.203, 6.384], [0.282, 7.858, 7.541], [1.754, 5.787, 7.642], [6.083, 5.442, 6.841], [4.493, 6.389, 13.248], [5.051, 0.392, 10.616], [0.398, 6.431, 8.351], [9.341, 2.633, 6.323], [9.226, 7.314, 11.964], [3.585, 2.435, 9.926], [2.081, 8.043, 5.627], [0.166, 2.857, 7.225], [4.703, 9.292, 6.218], [3.025, 3.931, 9.722], [6.062, 10.117, 6.729], [10.09, 9.16, 5.318], [5.345, 8.103, 15.349], [6.029, 2.026, 8.845], [4.885, 7.582, 12.19], [9.2, 10.286, 6.094], [1.11, 9.274, 9.398], [1.494, 3.817, 9.233], [1.178, 9.751, 10.92], [9.614, 5.577, 7.755], [10.268, 10.49, 11.101], [1.699, 4.522, 12.329], [9.862, 2.563, 9.851], [6.267, 6.156, 8.284], [2.445, 0.198, 11.16], [4.55, 5.86, 6.374], [3.752, 1.924, 12.455], [10.116, 6.56, 5.387], [7.469, 5.895, 6.068], [5.995, 3.833, 6.845], [8.076, 2.392, 7.302], [6.239, 0.572, 9.521], [4.14, 8.899, 12.717], [9.087, 5.544, 6.179], [9.707, 2.972, 11.425], [3.85, 4.76, 8.545], [1.161, 8.383, 11.783], [8.705, 4.214, 11.558], [4.899, 7.174, 10.611], [0.247, 7.071, 11.481], [6.465, 2.39, 7.327], [8.941, 1.75, 12.191], [0.329, 6.598, 9.929], [7.848, 8.088, 11.705], [7.683, 1.476, 18.894], [7.496, 8.075, 19.545], [4.736, 0.375, 22.673], [8.228, 1.637, 24.252], [3.159, 1.776, 21.286], [8.819, 3.515, 17.738], [4.974, 4.087, 16.542], [6.474, 2.788, 24.68], [6.513, 1.743, 21.45], [5.321, 7.082, 17.214], [9.974, 4.223, 23.149], [5.621, 8.456, 18.634], [4.735, 5.625, 22.667], [9.981, 0.346, 24.626], [1.224, 0.38, 22.668], [4.73, 6.884, 24.249], [4.986, 0.068, 20.062], [9.595, 9.629, 15.844], [9.983, 8.038, 24.678], [8.231, 8.353, 22.865], [4.732, 8.352, 22.86], [7.184, 9.633, 20.768], [5.006, 2.606, 19.449], [4.728, 1.637, 24.252], [3.766, 7.117, 20.206], [4.71, 5.398, 20.413], [0.087, 7.362, 16.826], [5.873, 1.452, 17.978], [5.14, 0.591, 14.453], [1.225, 1.638, 24.25], [7.057, 0.076, 16.636], [1.224, 3.104, 22.859], [1.227, 6.888, 24.245], [2.785, 9.591, 21.016], [1.755, 9.589, 18.551], [0.952, 3.496, 20.203], [6.484, 0.347, 24.623], [4.727, 3.099, 22.857], [2.977, 5.595, 24.611], [9.98, 9.475, 23.152], [8.223, 5.63, 22.668], [2.976, 4.218, 23.146], [8.225, 3.104, 22.861], [1.219, 5.628, 22.665], [2.452, 10.301, 15.915], [2.89, 4.34, 20.822], [8.981, 6.881, 20.045], [1.682, 8.514, 16.748], [6.397, 4.378, 21.124], [2.978, 8.035, 24.677], [3.91, 2.417, 17.041], [3.717, 8.833, 19.357], [9.903, 4.402, 21.048], [6.478, 5.595, 24.625], [9.502, 1.599, 16.85], [6.478, 8.037, 24.682], [4.064, 9.458, 14.646], [6.483, 9.47, 23.154], [8.236, 0.38, 22.67], [1.21, 0.198, 20.437], [8.444, 0.702, 20.661], [6.476, 4.222, 23.151], [7.945, 4.508, 19.076], [9.975, 2.789, 24.678], [2.978, 0.346, 24.619], [8.229, 6.885, 24.253], [2.977, 2.787, 24.677], [0.149, 3.753, 18.465], [9.978, 9.798, 20.952], [1.23, 8.355, 22.855], [9.974, 5.596, 24.621], [2.981, 9.471, 23.152], [1.914, 1.614, 18.971], [6.249, 5.666, 15.912], [7.55, 7.352, 17.53], [0.673, 3.294, 12.046], [9.013, 9.713, 18.507], [2.803, 1.004, 17.47], [3.369, 7.833, 17.504], [10.329, 1.779, 20.566], [4.88, 3.502, 14.627], [8.12, 5.41, 20.649], [8.058, 9.622, 12.151], [2.445, 7.84, 14.878], [3.071, 6.12, 14.448], [4.282, 0.073, 17.834], [5.187, 2.2, 13.516], [6.519, 7.708, 12.618], [0.854, 5.905, 12.367], [4.844, 1.552, 20.922], [8.755, 0.038, 16.996], [4.975, 5.333, 18.28], [9.018, 4.92, 16.402], [6.494, 6.667, 20.432], [6.631, 2.965, 16.955], [8.916, 6.7, 16.466], [6.642, 6.567, 14.385], [8.242, 7.216, 14.824], [6.414, 2.898, 12.279]]}, "structure_after_r2SCAN": {"cell_angstrom": [10.5, 10.5, 30.0], "elements": "O O Si O O O O Si Si O O Si O O O Si O O Si Si Si O O Si O O O Si O O Si Si O O O O O Si Si O O O Si Si O O Si O O Si O O O O O O O O O Si O Si Si O O O O Si Si O O Si O Hf O Hf O Hf Hf O O Hf Hf O O O O Hf O O O O O O O Hf O Hf O Hf O Hf O O Hf O O Hf O O O Hf O Hf O O O O O Hf O O O Hf O O O O Hf Hf O Hf Hf Hf O O O Hf O O O O O Hf O O O O O Ti O O O Ti O O Ti O Ti O O Tc Tc O O O O Ti Ti O O", "tags": "011101000101001110010010000011001100010010101110111010100001101011110111112211121121222211222112111112122111222222221111121112121221121222211222111111111111111111111111111", "positions_angstrom": [[2.293, 9.936, 7.294], [7.776, 0.536, 10.111], [3.736, 1.203, 11.055], [2.914, 4.645, 11.193], [10.026, 10.475, 7.499], [7.48, 7.592, 10.18], [7.614, 9.796, 6.19], [3.198, 8.731, 6.699], [0.568, 2.601, 8.767], [2.434, 4.48, 13.844], [9.346, 1.275, 5.402], [8.772, 0.321, 11.372], [1.461, 1.271, 8.775], [9.196, 4.045, 5.534], [6.608, 5.046, 10.66], [6.339, 6.436, 9.878], [7.249, 5.038, 13.285], [6.15, 9.936, 8.346], [1.002, 10.329, 8.193], [7.258, 4.214, 11.909], [3.392, 6.002, 7.576], [3.493, 7.612, 7.852], [4.224, 5.294, 16.073], [0.441, 7.893, 5.899], [5.853, 1.203, 6.384], [0.282, 7.858, 7.541], [1.754, 5.787, 7.642], [6.083, 5.442, 6.841], [4.682, 6.138, 13.234], [5.089, 0.375, 10.625], [0.398, 6.431, 8.351], [9.341, 2.633, 6.323], [9.345, 7.342, 11.952], [3.596, 2.428, 9.992], [2.081, 8.043, 5.627], [0.166, 2.857, 7.225], [4.703, 9.292, 6.218], [3.038, 3.922, 9.736], [6.062, 10.117, 6.729], [10.09, 9.16, 5.318], [5.908, 7.822, 15.391], [6.029, 2.026, 8.845], [5.076, 7.376, 12.267], [9.2, 10.286, 6.094], [1.152, 9.268, 9.388], [1.507, 3.807, 9.24], [1.238, 9.701, 10.923], [9.614, 5.577, 7.755], [10.285, 10.357, 11.117], [1.78, 4.486, 12.372], [9.902, 2.492, 9.874], [6.267, 6.156, 8.284], [2.476, 0.186, 11.186], [4.55, 5.86, 6.374], [3.887, 1.832, 12.533], [10.116, 6.56, 5.387], [7.469, 5.895, 6.068], [5.995, 3.833, 6.845], [8.076, 2.392, 7.302], [6.266, 0.573, 9.523], [4.384, 8.703, 12.831], [9.087, 5.544, 6.179], [9.82, 2.901, 11.452], [3.85, 4.76, 8.545], [1.303, 8.313, 11.753], [8.841, 4.157, 11.535], [5.022, 7.077, 10.666], [0.352, 7.02, 11.49], [6.465, 2.39, 7.327], [9.054, 1.674, 12.214], [0.379, 6.561, 9.931], [7.942, 8.042, 11.678], [8.402, 1.104, 18.938], [8.198, 7.672, 19.611], [5.484, -0.044, 22.771], [8.976, 1.217, 24.35], [3.853, 1.341, 21.413], [9.577, 3.21, 17.789], [5.607, 3.785, 16.566], [7.222, 2.368, 24.779], [7.272, 1.319, 21.519], [5.948, 6.755, 17.296], [10.722, 3.803, 23.247], [6.306, 8.095, 18.724], [5.483, 5.205, 22.765], [10.729, -0.073, 24.724], [1.972, -0.039, 22.766], [5.478, 6.465, 24.347], [5.662, -0.33, 20.229], [10.018, 9.35, 15.818], [10.732, 7.618, 24.777], [8.979, 7.933, 22.964], [5.481, 7.932, 22.958], [7.94, 9.244, 20.819], [5.685, 2.242, 19.625], [5.477, 1.217, 24.35], [4.502, 6.712, 20.31], [5.446, 4.988, 20.509], [0.664, 7.126, 16.874], [6.589, 1.193, 18.073], [5.536, 0.349, 14.356], [1.974, 1.218, 24.348], [7.602, -0.197, 16.721], [1.973, 2.685, 22.957], [1.975, 6.468, 24.344], [3.503, 9.184, 21.134], [2.444, 9.255, 18.713], [1.683, 3.123, 20.286], [7.232, -0.073, 24.721], [5.476, 2.679, 22.955], [3.725, 5.176, 24.709], [10.729, 9.055, 23.25], [8.972, 5.211, 22.766], [3.724, 3.798, 23.244], [8.973, 2.684, 22.959], [1.967, 5.208, 22.764], [3.083, 9.984, 16.101], [3.652, 3.931, 20.908], [9.707, 6.501, 20.106], [2.312, 8.204, 16.942], [7.144, 3.973, 21.208], [3.726, 7.615, 24.775], [4.595, 2.114, 17.161], [4.412, 8.433, 19.492], [10.634, 4.017, 21.134], [7.227, 5.176, 24.723], [10.152, 1.262, 16.921], [7.226, 7.617, 24.78], [4.566, 9.189, 14.757], [7.232, 9.051, 23.252], [8.984, -0.04, 22.768], [1.937, -0.168, 20.579], [9.162, 0.345, 20.774], [7.225, 3.802, 23.249], [8.684, 4.125, 19.153], [10.724, 2.369, 24.777], [3.726, -0.074, 24.717], [8.978, 6.465, 24.351], [3.725, 2.367, 24.775], [0.892, 3.414, 18.534], [10.707, 9.43, 21.028], [1.978, 7.935, 22.953], [10.722, 5.177, 24.719], [3.729, 9.051, 23.25], [2.638, 1.298, 19.12], [6.82, 5.392, 15.916], [8.197, 6.982, 17.574], [0.786, 3.222, 12.072], [9.666, 9.335, 18.496], [3.51, 0.701, 17.628], [4.016, 7.482, 17.63], [11.041, 1.413, 20.658], [5.3, 3.207, 14.659], [8.87, 5.024, 20.743], [8.033, 9.59, 12.124], [2.989, 7.561, 15.054], [3.466, 5.82, 14.587], [4.996, -0.212, 18.002], [5.452, 1.977, 13.448], [6.722, 7.515, 12.654], [0.884, 5.83, 12.39], [5.558, 1.155, 21.062], [9.317, -0.262, 17.058], [5.65, 4.994, 18.322], [9.706, 4.624, 16.443], [7.225, 6.275, 20.526], [7.286, 2.699, 17.018], [9.536, 6.401, 16.461], [7.149, 6.408, 14.443], [8.809, 6.904, 14.814], [6.548, 2.778, 12.14]]}, "run_times": ["melt and quench of 2 cells with the learned potential PET-MAD, 64 runs (171 atoms): 2,274 to 5,690 s each on 4 vCPUs (AMD EPYC, Intel Xeon).", "r²SCAN relaxation, 128 runs (171 atoms): 137 to 883 s each on 16 vCPUs (AMD EPYC, Intel Xeon).", "HSE06 single point, 3 runs (171 atoms): 1,009 to 1,162 s each on 16 vCPUs (AMD EPYC)."]}